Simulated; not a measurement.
{"formula": "Ti5Ir6Al", "space_group": "Immm", "property": "magnetic ground state among collinear orders", "method": {"name": "r²SCAN", "program": "dft", "known_error": "On metals with no moment on V to Ni or in an f shell in our tests, it told rightly whether a magnet has a net moment or is an antiferromagnet in 4 of 7, gave moments to 7 of 18 that have no magnetic order, and made weak magnets' moments several times too large. Its competing phases and elements may have used any of our builds. Put on one zero, their energies agreed within 0.13 meV per atom in nine of ten, but about one magnetic run in fifty ended in another state."}, "notes": ["The moments are spins alone, and a site's is that within a sphere whose radius is about 0.4 of its atom's shortest bond.", "A label such as Ti1 counts that element's sites, in the structure's order.", "The values with spin–orbit coupling rest on a further run, with no atom moved and the spins started along c. All the others leave it out.", "r²SCAN can give a metal moments that are too large, or that the real one lacks, and can choose the wrong order."], "caution": "Some of these results are doubtful; see the notes after them.", "values": {"magnetic_order": "antiferromagnetic", "kind_of_order_is_decided_in_this_method": true, "net_moment_μB_per_formula_unit": 0.0, "site_moments_μB": {"Ti1": [0.5, -0.5], "Ti3": [0.24, -0.24]}, "with_spin_orbit": {"sizes_of_spin_moments_μB": {"Ti": {"from": 0.01, "to": 0.49}}}, "without_it_on_the_same_k_points": {"sizes_of_spin_moments_μB": {"Ti": {"from": 0.01, "to": 0.5}}}, "list_of_orders": [{"order": "the ground state's order (spins opposed in none of the Ti1–Ti1 pairs at 4.16 Å, all of the Ti3–Ti3 pairs at 4.68 Å and none of the Ti1–Ti1 pairs at 6.84 Å)", "energy_meV_per_magnetic_atom": -12.7}, {"order": "spins opposed in none of the Ti1–Ti1 pairs at 4.16 Å, half of the Ti3–Ti3 pairs at 4.68 Å and all of the Ti1–Ti1 pairs at 6.84 Å", "energy_meV_per_magnetic_atom": -7.1}, {"order": "spins opposed in all of the Ti1–Ti1 pairs at 4.16 Å and none at 6.84 Å (0.4 μB on only 1/3 of the Ti)", "energy_meV_per_magnetic_atom": -2.2}, {"order": "parallel spins", "energy_meV_per_magnetic_atom": 0}]}, "structure": {"cell": {"a": 4.16, "b": 6.833, "c": 12.354}, "sites": [["Ti", "2a", 0, 0, 0], ["Ti", "4i", 0, 0, 0.3252], ["Ti", "4j", 0.5, 0, 0.1516], ["Ir", "4h", 0, 0.2267, 0.5], ["Ir", "8l", 0, 0.264, 0.1676], ["Al", "2d", 0.5, 0, 0.5]], "relaxed_in": "r²SCAN", "starting_structure": "a calculated one from the Alexandria database"}, "ground_state": {"method": "r²SCAN", "program": "dft", "energy_above_hull_meV_per_atom": 0}, "notes_on_the_results": {"notes": ["By their coarse meshes of k-points, the list's energies can be several meV off.", "Spins are parallel out to 6.83 Å, and opposed in all of the Ti1–Ti1 pairs at 7.36 Å and in none at 8.00 Å. That leaves out the Ti atoms with smaller moments. The spins form alternating (001) layers, 6.2 Å apart.", "This is the lowest state found from 12 collinear starts. The list's distances and energies, per magnetic atom, are from rougher runs with fewer k-points, on the structure relaxed from parallel spins. With the two compared states relaxed and with the full k-points, this state lies 14.5 meV per magnetic atom below parallel spins. The list leaves out further states, from +3.7 up. The atoms that count as magnetic here are 1/5 of the Ti."]}}